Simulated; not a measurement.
{"film": "amorphous In–Ga–Zn oxide (In:Ga:Zn = 3:1:1)", "defect": "one added H", "method": "Plane-wave PAW DFT in VASP 6.6.1, with the potentials In_d, Ga_d_GW, Zn, O and H, at 450 eV, in a periodic amorphous cell of about 72 metal atoms, made self-consistent at the one k-point (¼, ¼, ¼). Each run begins with a rough one in PBEsol, which in a charged cell gives a BRMIX warning, as it starts from neutral atoms. Every run is a single point at a structure that r²SCAN relaxed in our DFT code, in a cell that a learned potential had quenched. A defect's structure is a minimum from a search about one site. It needn't be the lowest there, nor its charge the stable one. The cell has one defect for about 100 O, and a uniform background cancels any charge. Its O are matched to the perfect film's by the least movement, which also names any vacant site, and a distance from the defect is from the nearest of that site and its H. The O K edge is the absorption of X-rays by one O's 1s electron, in the dipole approximation, as the mean of three polarisations. The cell is made self-consistent, without spin, with a whole 1s electron or half of one taken from that O and from the cell, in the meta-GGA r²SCAN or LAK. With that density held, the empty levels are found at four special k-points. A line's energy is its level, plus the cost in total energy of the whole hole in the same functional, plus one constant for each method, which puts crystalline ZnO's highest peak at 537.6 eV, the median of seven published spectra, which span 1.1 eV. Lines are Gaussians, 1 eV wide at half height, and there are no vibrations or excitations of a second electron. Everything is for 528 to 548 eV. The edge is where the cross-section first reaches 0.25 Mb, the mean energy is weighted by it, and a peak is a maximum that stands out by 3% of the highest. An initial-state shift is the depth of r²SCAN's 1s level with no hole, less the mean in the perfect cell. For that, the levels of the half of the atoms that lie furthest from the defect are aligned with the perfect cell's. The O is the hydroxyl's, or at a vacancy the one within 4 Å whose level the vacancy changes most, up or down. It's compared with the O at the same site of the perfect film. A film's spectrum would be the mean over all its O. The initial-state shifts aren't corrected for the charged defect's periodic images or background. In, Ga and Zn count as bonded to O within 2.65, 2.35 and 2.5 Å, and to H within 2.45, 2.2 and 2.25, and H to O within 1.3.", "film's_making": "The film is modelled by 8 cubic, periodic and stoichiometric cells of 168 atoms, with no surface and no hydrogen of their own. A learned potential cooled each from a melt, at 10 K/ps from 1,900 to 700 K, at no pressure. r²SCAN relaxed the cells to zero pressure, though a cube keeps a shear stress of about 1 GPa, and aged them: it put a vacancy (neutral, and +2) or a proton at each O, or a hydride beside each metal atom, relaxed, undid that and relaxed again, and kept any form that was over 0.04 eV lower with no O–O or metal–metal bond. A wider search can still find lower ones. A sputtered or ALD film isn't made so, and its structure may differ.", "known_errors": "At three sites in r²SCAN with a whole hole, a 3×3×3 mesh in place of the four k-points changed the cross-section by 1% on average, and moved the edge and peaks by at most 0.1 eV, though a faint peak can come or go. No larger cell was tried, and no second code has repeated a spectrum.", "lab_check": "Six measured peaks of crystalline β-Ga₂O₃, In₂O₃ and Mg(OH)₂ were compared with our nearest ones. On the scale that we had fixed beforehand, from the highest peaks of ZnO and MgO, r²SCAN's with a whole hole were 1.0 eV off on average, or 30% of the peaks' spacing, which misses our bar of 15%. That matched different peaks of MgO, so after seeing the spectra we set the scale here on ZnO alone. On it the miss is 0.5 eV (15%) with a whole hole in either functional, which is no fresh test. Half a hole does as well on the oxides, but gives no separate first peak in the hydroxide. The heights weren't checked, and we found no measured spectrum of a film like these or of a defect.", "series": "O K edges: added H atoms in amorphous In–Ga–Zn oxide (In:Ga:Zn = 3:1:1)", "cell": {"name": "cell 6, site 158", "atoms_with_no_defect": "In42 Ga14 Zn14 O98", "side_Å": 13.04, "film's_density_g/cm³": 6.27}, "charge": "+1", "hydrogen_is": "a hydroxyl", "atoms_within_4_Å_of_the_defect_or_described_below,_by_their_numbers_in_this_cell,_xyz_in_Å": "H 168: 0.00 0.00 0.00; O 90: 0.99 0.10 -0.01; O 97: -1.74 -0.08 0.03; In 6: 1.41 0.92 -1.99; O 156: -0.23 -0.35 -2.58; Ga 48: -1.81 -1.58 1.13; In 39: 1.61 1.92 1.11; O 79: -0.34 -1.53 2.30; In 10: 2.20 -1.41 1.27; In 4: -2.02 -1.22 -1.83; O 144: -1.32 -2.68 -0.29; O 118: 1.84 0.31 2.48; In 17: -2.56 1.59 1.03; O 140: 1.43 2.83 -0.74; In 12: -0.16 0.46 3.28; O 158: 0.03 2.41 2.37; Zn 64: 0.40 -3.41 -0.74; O 129: -2.19 0.64 2.80; O 148: 3.01 -0.66 -1.94; O 122: 2.12 -3.04 -0.05; O 162: -2.12 3.06 -0.27; O 121: -0.04 2.30 -3.00", "O": "atom 90", "is": "a hydroxyl's O", "neighbours_(and_how_many_O_each_metal_has)": "In at 2.18 Å (6 O), In at 2.23 Å (5 O), In at 2.32 Å (5 O); H at 0.998 Å", "from_the_defect_Å": 1.0, "in_the_perfect_film": "In at 2.06 Å (6 O), In at 2.07 Å (5 O), In at 2.14 Å (5 O)", "moved_from_there_Å": 0.25, "initial-state_shift_in_r²SCAN_eV": 1.17, "of_which_the_change_from_the_perfect_film_eV": 1.46, "absorption_in_the_perfect_film": {"cross-section_in_Mb_at_every_0.5_eV_from_528_eV": {"r²SCAN, whole hole": "0.00 0.00 0.00 0.00 0.02 0.07 0.17 0.38 0.75 1.03 1.03 0.92 0.77 0.69 0.59 0.53 0.48 0.41 0.41 0.47 0.49 0.49 0.50 0.49 0.49 0.52 0.52 0.54 0.52 0.50 0.50 0.50 0.46 0.44 0.45 0.43 0.41 0.41 0.43 0.42 0.41", "r²SCAN, half a hole": "0.00 0.00 0.00 0.02 0.05 0.11 0.22 0.41 0.68 0.89 1.11 1.15 1.01 0.88 0.79 0.70 0.56 0.49 0.54 0.58 0.58 0.59 0.56 0.52 0.54 0.58 0.64 0.65 0.62 0.62 0.61 0.56 0.53 0.53 0.51 0.48 0.46 0.48 0.49 0.49 0.47", "LAK, whole hole": "0.00 0.00 0.00 0.00 0.02 0.07 0.18 0.40 0.76 1.02 1.02 0.92 0.78 0.67 0.55 0.51 0.47 0.40 0.39 0.46 0.48 0.47 0.48 0.45 0.44 0.48 0.50 0.52 0.52 0.49 0.49 0.49 0.47 0.44 0.44 0.43 0.41 0.41 0.42 0.41 0.41"}, "peaks_in_eV_(and_Mb)": {"r²SCAN, whole hole": "532.7 (1.05), 541.6 (0.54)", "r²SCAN, half a hole": "533.3 (1.17), 538.5 (0.59), 541.3 (0.66)", "LAK, whole hole": "532.7 (1.04), 537.9 (0.48), 541.7 (0.53)"}, "edge_eV": {"r²SCAN, whole hole": 531.23, "r²SCAN, half a hole": 531.11, "LAK, whole hole": 531.2}, "mean_energy_eV": {"r²SCAN, whole hole": 538.6, "r²SCAN, half a hole": 538.65, "LAK, whole hole": 538.57}}, "absorption_with_the_defect": {"cross-section_in_Mb_at_every_0.5_eV_from_528_eV": {"r²SCAN, whole hole": "0.00 0.00 0.00 0.00 0.00 0.00 0.00 0.00 0.01 0.05 0.16 0.40 0.74 0.88 0.79 0.72 0.74 0.75 0.77 0.89 0.94 0.90 1.03 1.29 1.10 0.72 0.57 0.57 0.57 0.54 0.49 0.47 0.43 0.38 0.37 0.38 0.37 0.35 0.35 0.36 0.35", "r²SCAN, half a hole": "0.00 0.00 0.00 0.00 0.00 0.00 0.00 0.01 0.03 0.10 0.21 0.43 0.68 0.82 0.84 0.72 0.63 0.59 0.61 0.67 0.64 0.60 0.71 1.06 1.50 1.43 1.10 0.98 0.91 0.80 0.71 0.63 0.54 0.51 0.49 0.47 0.44 0.42 0.41 0.41 0.41", "LAK, whole hole": "0.00 0.00 0.00 0.00 0.00 0.00 0.00 0.00 0.01 0.04 0.13 0.34 0.68 0.89 0.83 0.77 0.77 0.76 0.77 0.88 0.95 0.91 1.00 1.21 1.06 0.70 0.54 0.52 0.53 0.51 0.48 0.47 0.45 0.40 0.38 0.38 0.39 0.36 0.35 0.35 0.35"}, "peaks_in_eV_(and_Mb)": {"r²SCAN, whole hole": "534.4 (0.88), 537.9 (0.95), 539.6 (1.30)", "r²SCAN, half a hole": "534.8 (0.85), 537.6 (0.67), 540.2 (1.55)", "LAK, whole hole": "534.6 (0.89), 539.6 (1.22)"}, "edge_eV": {"r²SCAN, whole hole": 533.23, "r²SCAN, half a hole": 533.1, "LAK, whole hole": 533.33}, "mean_energy_eV": {"r²SCAN, whole hole": 539.5, "r²SCAN, half a hole": 540.06, "LAK, whole hole": 539.52}}, "change_from_the_perfect_film_eV": {"edge": {"r²SCAN, whole hole": 2.0, "r²SCAN, half a hole": 1.99, "LAK, whole hole": 2.12}, "mean energy": {"r²SCAN, whole hole": 0.9, "r²SCAN, half a hole": 1.41, "LAK, whole hole": 0.95}}, "run_times": ["r²SCAN ground state, with core levels and field gradients, in VASP, 2 runs (168 to 169 atoms): 889 to 1,279 s each on 16 vCPUs (Intel Xeon).", "r²SCAN single point with a core hole, and its absorption at that density, in VASP, 2 runs (168 to 169 atoms): 1,486 to 2,289 s each on 16 vCPUs (AMD EPYC, Intel Xeon).", "r²SCAN single point with half a core hole, and its absorption at that density, in VASP, 2 runs (168 to 169 atoms): 2,320 to 2,609 s each on 16 vCPUs (AMD EPYC).", "LAK single point with a core hole, and its absorption at that density, in VASP, 2 runs (168 to 169 atoms): 2,328 to 3,248 s each on 16 vCPUs (AMD EPYC, Intel Xeon).", "LAK ground state, with core levels and field gradients, in VASP, 2 runs (168 to 169 atoms): 965 to 1,070 s each on 16 vCPUs (AMD EPYC)."]}